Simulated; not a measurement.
{"formula": "SnGe3Te4", "space_group": "R3m", "property": "Pockels effect", "method": {"name": "r²SCAN perturbation theory for χ⁽²⁾, the Raman tensors and the Born charges, and r²SCAN+rVV10 finite displacements for the vibrations at Γ, in a clamped cell at 0 K and at low optical frequency", "program": "The DFT code, with our own scripts for combining those by Veithen, Gonze and Ghosez's formula", "known_error": "The error of these figures isn't known, since our tests against measurement counted no such run."}, "notes": ["Where a cation has a lone pair, as Pb, Bi and Sn can, r²SCAN can greatly overstate the polar distortion, as it did in PbTiO₃ and Sn₂P₂S₆.", "The values leave out spin–orbit coupling.", "The remaining notes are on the crystal's structure and ground state.", "The ground state's two gaps alone don't show whether spin–orbit coupling has inverted the bands."], "caution": "The crystal's structure or ground state is in some doubt; see the notes after the results.", "values": {"largest_r_pm_per_V": null, "largest_n3r_pm_per_V": null, "largest_n3r_over_the_permittivity_along_the_field_pm_per_V": null}, "structure": {"cell": {"a": 8.494, "c": 11.069}, "sites": [["Sn", "3a", 0, 0, 0], ["Ge", "9b", 0.1666, 0.8334, 0.315], ["Te", "3a", 0, 0, 0.5189], ["Te", "9b", 0.1694, 0.8306, 0.8517]], "relaxed_in": "r²SCAN+rVV10", "starting_structure": "an ordered model of a disordered alloy, made by putting other elements into a structure from the Materials Project or the Crystallography Open Database and relaxing it with the learned potential PET-OMat"}, "ground_state": {"method": "r²SCAN+rVV10", "program": "dft", "energy_above_hull_meV_per_atom": 38, "magnetic_order": "none"}, "notes_on_the_results": {"notes": ["This run failed a check, so its figures are only in these notes, as calculated, and aren't given as values. In r²SCAN+rVV10 the gap is only 0.10 eV, which is too small for us to rely on a response of third order. In r²SCAN+rVV10 the least direct gap is only 0.10 eV, which is too small for us to rely on a response of third order. In r²SCAN+rVV10 the gap is only 0.10 eV, which is too small for us to rely on the response to a field.", "The electrons' response keeps r²SCAN's own gap, which is about 0.1 eV on its k-mesh, though a mesh can miss the band edges. The cell is clamped, as above its acoustic resonances, so the part that a piezoelectric strain adds is left out.", "r in pm/V, with its electrons' and its ions' parts in brackets, and x along a and z along c: r₅₁ = −26.4 (−5.92, −20.4), r₂₂ = +9.98 (+3.50, +6.48), r₁₃ = −8.17 (−4.98, −3.19), r₃₃ = −2.72 (+2.86, −5.58), and symmetry gives the rest.", "The largest coefficient for any polarisation of the light and direction of the field is 32.4 pm/V, for light polarised at θ = 51° from z and φ = 30° from x, and a field at θ = 79° from z and φ = 30° from x. The clamped permittivity along that field is 97.1.", "Of that coefficient, taken as positive, the electrons give +8.11 pm/V and the ions +24.3. The ions' largest parts come from the vibrations at 90 cm⁻¹ (+14.2 pm/V, with its kinetic energy 60% on Ge and 40% on Te) and 106 cm⁻¹ (+6.44 pm/V, with 66% on Ge and 33% on Te).", "The electrons' refractive index n at low frequency is 6.137 for light polarised across c and 5.627 along it. A field E changes the refractive index n by −n³rE/2.", "The product n³r reaches 6776 pm/V, for about the same light and field as r.", "The ratio of n³r to the clamped permittivity along the field reaches 79.9 pm/V, for light polarised at θ = 59° from z and φ = 30° from x, and a field at θ = 38° from z and φ = 30° from x. There n is 5.985, the clamped permittivity is 65.2, and r is 24.3 pm/V, of which the electrons give +7.09 pm/V and the ions +17.2. The ions' largest parts come from the vibrations at 90 cm⁻¹ (+8.64 pm/V, with its kinetic energy 60% on Ge and 40% on Te) and 106 cm⁻¹ (+3.88 pm/V, with 66% on Ge and 33% on Te).", "The remaining notes are on the crystal's structure and ground state.", "In r²SCAN+rVV10, a gap as narrow as this crystal's is often half the real one, or less."]}, "run_times": {"this_property": ["r²SCAN DFPT Raman tensors and χ⁽²⁾ with their ground state (8 atoms, 4×4×4 k-mesh, 13×13×13 k-mesh for the density and further k-points of its own for the field's response): 54 min on 16 vCPUs (AMD EPYC).", "r²SCAN+rVV10 finite-difference Γ-point phonons with their ground state (8 atoms, 196 k-points): 7 s on one H100 GPU.", "r²SCAN DFPT permittivity and Born charges with their ground state (8 atoms, 196 k-points, 2,000-point k-mesh for the density and further k-points of its own for the field's response): 80 s on 16 vCPUs (AMD EPYC).", "Together these used 15 vCPU-hours and 7 s of an H100."]}}